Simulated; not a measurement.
{"series": "Capture at the levels of Mn_Mg in rock-salt MgO", "what_changes": "the charge", "about": "These values are gathered from the members' own records, and the series may have further members that aren't given here. A pair of members is compared in the methods that have both. The methods disagree on it if two put it in opposite orders, each by more than any stated margin, and it's otherwise too close to tell if one is within that margin. Signs are counted likewise. A percentage is null where the mean size is within the margin. Agreement between methods doesn't show that they're right.", "quantities": [{"quantity": "the level above the valence band, in eV", "methods_and_checks": ["DFT, in supercells of 120 to 224 sites, with the screened hybrid HSE06, r²SCAN with 1/ε∞ of exact exchange (DD-r²SCAN), the middle-range hybrid HISS and plain r²SCAN. Each has its own band edges and its own curves, along the line between the two charges' minima. A small v is a vacancy. HSE06's levels passed their lab check, missing 55 measured ones, mostly in Si, Ge and GaN, by 0.13 eV on average (10% of the gap), while HISS's and r²SCAN's failed it. HSE06's differences within a host missed by 0.14 eV, nearly their own mean size, its only three in oxides were about 0.4 eV too shallow, and no gate oxide or silicon nitride was checked."], "members": [{"member": "(+2/+1)", "note": "Its own record has further notes.", "HSE06": 1.64, "DD-r²SCAN": 2.24, "HISS": 1.85, "r²SCAN": 1.41}, {"member": "(+1/0)", "HSE06": 2.66, "DD-r²SCAN": 3.38, "HISS": 3.04, "r²SCAN": 2.23}], "agreement": {"margin": 0.03, "all methods": {"on_each_member's_sign": {"disagree": 0}, "on_each_pair's_order": {"disagree": 0}}, "DD-r²SCAN against HSE06": {"on_each_member's_sign": {"disagree": 0}, "on_each_pair's_order": {"disagree": 0}, "mean_difference": 0.66, "mean_absolute_difference_as_percent_of_the_mean_size": 30.7, "mean_absolute_difference_in_changes_between_members_as_percent_of_their_mean_size": 11.8}, "HISS against HSE06": {"on_each_member's_sign": {"disagree": 0}, "on_each_pair's_order": {"disagree": 0}, "mean_difference": 0.295, "mean_absolute_difference_as_percent_of_the_mean_size": 13.7, "mean_absolute_difference_in_changes_between_members_as_percent_of_their_mean_size": 16.7}, "r²SCAN against HSE06": {"on_each_member's_sign": {"disagree": 0}, "on_each_pair's_order": {"disagree": 0}, "mean_difference": -0.33, "mean_absolute_difference_as_percent_of_the_mean_size": 15.3, "mean_absolute_difference_in_changes_between_members_as_percent_of_their_mean_size": 19.6}}}, {"quantity": "the mean of the two charges' relaxation energies, in eV", "methods_and_checks": ["DFT, in supercells of 120 to 224 sites, with the screened hybrid HSE06, r²SCAN with 1/ε∞ of exact exchange (DD-r²SCAN), the middle-range hybrid HISS and plain r²SCAN. Each has its own band edges and its own curves, along the line between the two charges' minima. A small v is a vacancy. These missed their lab check: 20 in HSE06, mostly in GaN, were too large by 0.17 eV on average (53% of their mean), as an offset and not a factor, though changes within a host were good to 28%."], "members": [{"member": "(+2/+1)", "note": "Its own record has further notes.", "HSE06": 1.59, "DD-r²SCAN": 1.69, "HISS": 1.72, "r²SCAN": 1.48}, {"member": "(+1/0)", "HSE06": 1.7, "DD-r²SCAN": 1.82, "r²SCAN": 1.56}]}, {"quantity": "the classical barrier to capturing an electron, in eV, where the level is in the gap and the curves give one under 2.5", "methods_and_checks": ["DFT, in supercells of 120 to 224 sites, with the screened hybrid HSE06, r²SCAN with 1/ε∞ of exact exchange (DD-r²SCAN), the middle-range hybrid HISS and plain r²SCAN. Each has its own band edges and its own curves, along the line between the two charges' minima. A small v is a vacancy. These missed their lab check: half of 16 in HSE06 were 0.12 to 2.3 eV where the measured activation energy is under 0.09, so a high one doesn't show that the real capture is slow."], "members": [{"member": "(+2/+1)", "note": "Its own record has further notes. HSE06's and r²SCAN's rest on an extended curve."}, {"member": "(+1/0)", "note": "r²SCAN's rests on an extended curve."}]}, {"quantity": "the classical barrier to capturing a hole, in eV, where the level is in the gap and the curves give one under 2.5", "methods_and_checks": ["DFT, in supercells of 120 to 224 sites, with the screened hybrid HSE06, r²SCAN with 1/ε∞ of exact exchange (DD-r²SCAN), the middle-range hybrid HISS and plain r²SCAN. Each has its own band edges and its own curves, along the line between the two charges' minima. A small v is a vacancy. These missed their lab check: half of 16 in HSE06 were 0.12 to 2.3 eV where the measured activation energy is under 0.09, so a high one doesn't show that the real capture is slow."], "members": [{"member": "(+2/+1)", "note": "Its own record has further notes.", "HSE06": 0.0, "DD-r²SCAN": 0.09, "HISS": 0.01, "r²SCAN": 0.0}, {"member": "(+1/0)", "note": "HSE06's, DD-r²SCAN's, HISS's and r²SCAN's rest on an extended curve."}]}]}